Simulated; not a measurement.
{"formula": "Eu3Al2As4", "space_group": "C2/c", "property": "magnetic ordering temperature, exchange couplings and magnons", "method": {"name": "r²SCAN+U (U = 5.4 eV on Eu) linear response, with a classical Monte Carlo", "program": "The DFT code and UppASD 6.0.2"}, "notes": ["These values belong to the calculated collinear order, which may well not be the real one, and another order would have others.", "The spins are turned slightly, with all the electrons free to relax, and the energy is mapped on E = −Σ J e·e over pairs of unit vectors, so a positive J favours parallel spins.", "The model leaves out anisotropy, which can hold a collinear order against a small gain.", "The Curie–Weiss temperature is much rougher than an ordering temperature, and can have the wrong sign where couplings compete.", "A coupling's neighbours are the number of such pairs that an atom of its first site has, on average.", "An element's sites are numbered as they come in the structure.", "The remaining notes are on the crystal's structure and ground state.", "r²SCAN can make the volume of a compound of divalent Eu 5% too small."], "caution": "Some of these results are doubtful; see the notes after them.", "values": {"curie_temperature_K": null, "mean_field_temperature_K": null, "curie_weiss_temperature_K": 16, "model_keeps_the_order": false, "magnon_bandwidth_meV": null, "mean_spins_with_what_they_induce_μB": {"Eu1": 7.0, "Eu2": 7.0}, "chief_couplings": [{"pair": "Eu1–Eu2", "distance_Å": 3.75, "neighbours": 2, "J_meV": 2.48}, {"pair": "Eu1–Eu2", "distance_Å": 5.83, "neighbours": 2, "J_meV": -1.47}, {"pair": "Eu1–Eu1", "distance_Å": 3.9, "neighbours": 2, "J_meV": 2.01}, {"pair": "Eu2–Eu2", "distance_Å": 4.16, "neighbours": 1, "J_meV": 1.44}, {"pair": "Eu2–Eu2", "distance_Å": 4.25, "neighbours": 2, "J_meV": 0.79}, {"pair": "Eu2–Eu2", "distance_Å": 4.27, "neighbours": 1, "J_meV": 0.65}, {"pair": "Eu2–Eu2", "distance_Å": 6.67, "neighbours": 2, "J_meV": -0.77}]}, "structure": {"cell": {"a": 13.251, "b": 10.296, "c": 6.667, "beta": 90.59}, "sites": [["Eu", "4e", 0, 0.0983, 0.25], ["Eu", "8f", 0.1204, 0.3722, 0.9689], ["Al", "8f", 0.2049, 0.1243, 0.5849], ["As", "8f", 0.1131, 0.3267, 0.4749], ["As", "8f", 0.1569, 0.0857, 0.9339]], "relaxed_in": "r²SCAN+rVV10", "starting_structure": "a calculated one from the Materials Project"}, "ground_state": {"method": "r²SCAN+rVV10", "program": "dft", "energy_above_hull_meV_per_atom": 0, "magnetic_order": "ferromagnetic"}, "notes_on_the_results": {"notes": ["Europium's couplings are weak, so they can be sensitive to the PAW data, to the U, and to the orbitals on which that acts, which here are orthogonalised pseudo-atomic ones.", "In this calculation it is an insulator, with a gap of 0.74 eV. That is judged on a k-mesh, between whose points so narrow a gap may close.", "All of one atom's couplings add up to: Eu1 +5.73, Eu2 +3.36 meV. The model fades them out between 7 and 14 Å, and each sum is of the faded ones, though the chief couplings are given whole.", "Cooled in UppASD, the model ends in a spiral with a period of about 13 Å, 1.8 meV per spin below this order. That gain is 46.5% of the cooled state's energy. In that state the Eu1–Eu2 pairs at 5.83 Å that are parallel in this order have a mean cosine of −0.98, and the Eu2–Eu2 pairs at 6.67 Å that are parallel in this order have a mean cosine of −0.22.", "In a classical Monte Carlo (UppASD) the cooled state orders at 16 K, against 32 K in mean field. Since that state isn't the collinear order that was calculated, neither of its temperatures is given as a value. Couplings from small turns may not hold so far from the calculated order, so they suggest only that turning some spins would lower it.", "The response is on a k-mesh of 75 points, with a smearing of 0.05 eV.", "The remaining notes are on the crystal's structure and ground state.", "r²SCAN puts europium's filled 4f states too high, which often closes a gap, and then makes its magnetic order unreliable. In that functional the crystal's electrons nearly fill whole bands, so the real one may well be a semiconductor.", "r²SCAN+rVV10 can choose the wrong magnetic order in a metal."]}, "run_times": {"this_property": ["r²SCAN+U single point (18 atoms, 30 k-points, spin-polarised, light settings): 30 s on 4 vCPUs (AMD EPYC).", "r²SCAN+U single point with exchange couplings (18 atoms, 75 k-points, spin-polarised): 12 min on 16 vCPUs (Intel Xeon).", "UppASD, classical Heisenberg Monte Carlo temperature scan with the model's ground state (6 spins and 456 couplings per cell, supercells of some thousands of spins): 78 s on 2 vCPUs (AMD EPYC).", "Together these used 3.3 vCPU-hours."]}}